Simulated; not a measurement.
{"formula": "InAs", "crystal": "InAs", "space_group": "F-43m", "property": "how much a point defect lowers the lattice thermal conductivity", "of": {"defect": "H between the atoms", "charge": 1, "unpaired_electrons": 0, "masses_amu": {"H": 1.0}, "1e20_per_cm3_as_percent_of_the_atoms": 0.29}, "series": ["Defects between the atoms in InAs, at a charge of +1, as scatterers of heat", "H between the atoms in InAs, at each charge, as a scatterer of heat", "H between the atoms in different crystals, at a charge of +1, as a scatterer of heat"], "method": {"programs": "VASP 6.6.1 for the forces, phono3py 4.13 for three-phonon scattering and the Boltzmann equation, FourPhonon 1.3 for four-phonon scattering, and our own scripts for the sum over the three lowest branches, isotope scattering (by Tamura's formula), relaxations, force constants and T-matrix", "steps": ["The defect's spin and starting structure were taken from a separate search of ours in VASP, among several structures. By that search's energies in r²SCAN+rVV10, set against HSE06's band edges, this is its stable charge for Fermi levels from 0 to 0.42 eV above the valence-band top, in a gap of 0.43 eV.", "It was relaxed in r²SCAN in supercells of 64 and 216 sites, and from r²SCAN's structure in HSE06 and in PBEsol in 64, each at that method's own lattice constants, in a uniform background charge. Since one k-point can distort a defect in the small supercell, r²SCAN relaxed it there with 4 symmetric ones, and the force that one alone then leaves was taken out of the other two methods' relaxations. Its distances and stretching constants are given for the large supercell in r²SCAN, and for the small one in the other two.", "In each of those, force constants were calculated for the guest and its first neighbours, and for any far-moved or spin-bearing atoms and their neighbours, by moves of ±0.02 Å, with symmetry used for equivalent atoms. In r²SCAN's small supercell that was done for the nearest 21 atoms, out to about the second neighbours, and every method takes the outer ones' part from there. HSE06 and PBEsol take the change from the small supercell to the large one from r²SCAN. Further out, to about 12 Å, the change in the force constants comes from the defect's strain and the pure crystal's third-order constants.", "Each phonon's rate of scattering is the T-matrix's, which holds to all orders for one defect in an endless crystal (after Mingo and others, 2010). It's averaged over the defect's orientations, multiplied by the concentration, and added to the phonon's other rates. A rate that is given for a frequency is a weighted mean over the phonons within about 12% of it, each scaled to it as the fourth power (or within about 20% and as the square, for the pure crystal's). So near a sharp resonance it can be far from the rate at that very frequency. Mass and bonds interfere, so their separate parts don't add up to the whole. A resonance here is a frequency at which one scattering channel's phase shift rises through an odd multiple of π/2, where that channel scatters as strongly as it can. It may be sharp or very broad, and is counted only if the shift goes on by at least 0.1π before it falls back. The shifts are found with the crystal's spectrum smoothed over about 0.2% of its highest frequency, so a resonance that needs a sharper feature of that spectrum, such as a flat band's edge, isn't counted. In 200 tests on coarser grids of frequencies and wavevectors, 96% gave the same result within 3%. In the others the lowest resonance moved by up to 60%, or was found on only one grid.", "The pure crystal was relaxed in each method, at 0 K and with no thermal expansion. HSE06's was relaxed in r²SCAN with the hybrid's change in the forces and stress added, as found in a supercell of 64 atoms.", "Its harmonic force constants come from moving each atom by ±0.02 Å, in r²SCAN in a supercell of 216 atoms. HSE06's and PBEsol's are those, plus the method's own difference from r²SCAN in 64 atoms. Each supercell has one k-point, away from Γ, and a cutoff of 420 eV. The host's In has its d shell in the PAW core. The dipoles' long-range part has VASP's Born charges in PBEsol, and the electronic permittivity in HSE06 from our DFT code. It's multiplied by 1.01 in HSE06 and 0.86 in PBEsol, as fitted to their distant force constants.", "Its third- and fourth-order constants were fitted to the forces in small, randomly shaken supercells, in r²SCAN and in PBEsol. HSE06 has no fit of its own. It takes r²SCAN's, with the third order multiplied by 1.03, the ratio of the two methods' cubic forces in one shaken supercell.", "The conductivity is the lattice's alone, with three-phonon, four-phonon and natural isotope scattering, and is a mean over directions unless one is named. Relaxation times were summed over a mesh of 29,791 wavevectors, except in the three lowest branches, which our own script summed over 6,000 distinct ones that crowd towards Γ. There the three- and four-phonon rates are interpolated, with the three-phonon ones near Γ calculated on meshes two and four times as fine. For longer waves than were calculated, both are taken to fall as the square of the frequency. What the full solution of the Boltzmann equation adds to the relaxation times' result was taken from a mesh of 9,261 wavevectors, and the tunnelling between branches was added."], "known_error": "This method missed our pass mark against measurements at 300 K. For 11 impurities that give few free carriers, r²SCAN's added thermal resistivity is typically off by a factor of 1.6, either way, where the mark was 1.5. The worst three are off by 2.5 to 3, and the conductivity itself typically by 22%. Of 21 pairs of their samples that differ clearly, 15 are in the right order. A twelfth impurity gave no result. No interstitial is in that check. It's much worse for dopants that give free carriers. For five in Si, 3C-SiC and GaN, the measured added resistivity is typically four times r²SCAN's, and can be far more, probably because the carriers' own scattering is left out. So these values aren't those of a crystal with that many free carriers. The change in the force constants is cut off beyond the nearest atoms, in every method alike. Against r²SCAN's own forces for a frozen sound wave, on ten dopants, that put the bonds' part of the scattering off by about 10% in the middle of the acoustic band, and by a typical factor of 1.5 (2.7 at worst) at the lowest frequencies tested, either way. Against published calculations of 12 defects, r²SCAN's added resistivity is within 40% for nine. For three shallow dopants it's about two to four times smaller than theirs, which we haven't explained."}, "results": {"r²SCAN": {"mean_conductivity_at_300_K_without_free_carriers_W_per_m_K": {"pure": 25.3, "1e17 per cm³": 25.3, "1e18 per cm³": 24.7, "1e19 per cm³": 21.4, "1e20 per cm³": 13.4, "1e21 per cm³": 6.48}, "defects_per_cm3_that_lower_it_by": {"a tenth": 5.6e+18, "half": 1.2e+20}, "with_1e20_defects_per_cm3": {"fall_at_300_K_percent": 47, "added_thermal_resistivity_at_300_K_m_K_per_kW": 35, "conductivity_at_300_K_with_part_of_the_scattering_W_per_m_K": {"the change of the bonds alone, as if the guest had no mass": 13.5}, "other_conductivities_W_per_m_K": {"at 200 K": {"pure": 42.9, "with_defects": 18.9}, "at 400 K": {"pure": 17.5, "with_defects": 10.5}, "at 600 K": {"pure": 10.3, "with_defects": 7.19}, "with boundaries that limit free paths to 20 nm, at 300 K": {"pure": 3.37, "with_defects": 2.7}, "with boundaries that limit free paths to 100 nm, at 300 K": {"pure": 7.73, "with_defects": 5.05}, "with boundaries that limit free paths to 1000 nm, at 300 K": {"pure": 16.4, "with_defects": 8.4}}, "below_which_half_of_the_heat_is_carried_by_relaxation_times_at_300_K": {"frequency_THz": {"pure": 1.1}, "free_path_nm": {"pure": 420}}, "mean_scattering_rates_of_phonons_at_300_K_per_ns": {"0.5 THz": {"by_the_defects": 0.3, "by_their_bonds_alone": 0.3, "in_the_pure_crystal": 2.8}, "1 THz": {"by_the_defects": 28, "by_their_bonds_alone": 26, "in_the_pure_crystal": 5.0}, "1.5 THz": {"by_the_defects": 45, "by_their_bonds_alone": 45, "in_the_pure_crystal": 29}, "2 THz": {"by_the_defects": 30, "by_their_bonds_alone": 30, "in_the_pure_crystal": 100}}}, "lowest_resonance": {"frequency_THz": 2.4}, "the_guest's_neighbours": [{"to": "1 As", "distance_Å": 1.53, "stretching_constant_eV_per_Å2": 14.6}, {"to": "1 In", "distance_Å": 2.14, "stretching_constant_eV_per_Å2": 0.5}, {"to": "3 In", "distance_Å": 3.35, "stretching_constant_eV_per_Å2": 0.0}], "principal_stiffnesses_against_moving_that_atom_alone_eV_per_Å2": {"H": [0.5, 0.5, 16.4]}}, "HSE06": {"mean_conductivity_at_300_K_without_free_carriers_W_per_m_K": {"pure": 28.4, "1e17 per cm³": 28.4, "1e18 per cm³": 27.7, "1e19 per cm³": 23.8, "1e20 per cm³": 14.7, "1e21 per cm³": 6.95}, "defects_per_cm3_that_lower_it_by": {"a tenth": 5.1e+18, "half": 1.1e+20}, "with_1e20_defects_per_cm3": {"fall_at_300_K_percent": 48, "added_thermal_resistivity_at_300_K_m_K_per_kW": 33, "conductivity_at_300_K_with_part_of_the_scattering_W_per_m_K": {"the change of the bonds alone, as if the guest had no mass": 14.8}, "other_conductivities_W_per_m_K": {"at 200 K": {"pure": 47.7, "with_defects": 20.6}, "at 400 K": {"pure": 19.9, "with_defects": 11.5}, "at 600 K": {"pure": 11.9, "with_defects": 8.0}, "with boundaries that limit free paths to 20 nm, at 300 K": {"pure": 3.5, "with_defects": 2.8}, "with boundaries that limit free paths to 100 nm, at 300 K": {"pure": 8.21, "with_defects": 5.33}, "with boundaries that limit free paths to 1000 nm, at 300 K": {"pure": 18.0, "with_defects": 9.04}}, "below_which_half_of_the_heat_is_carried_by_relaxation_times_at_300_K": {"frequency_THz": {"pure": 1.1}, "free_path_nm": {"pure": 470}}, "mean_scattering_rates_of_phonons_at_300_K_per_ns": {"0.5 THz": {"by_the_defects": 0.25, "by_their_bonds_alone": 0.25, "in_the_pure_crystal": 2.5}, "1 THz": {"by_the_defects": 17, "by_their_bonds_alone": 16, "in_the_pure_crystal": 4.1}, "1.5 THz": {"by_the_defects": 48, "by_their_bonds_alone": 48, "in_the_pure_crystal": 23}, "2 THz": {"by_the_defects": 29, "by_their_bonds_alone": 29, "in_the_pure_crystal": 88}}}, "lowest_resonance": {"frequency_THz": 2.4}, "the_guest's_neighbours": [{"to": "1 As", "distance_Å": 1.53, "stretching_constant_eV_per_Å2": 15.1}, {"to": "1 In", "distance_Å": 2.13, "stretching_constant_eV_per_Å2": 0.5}, {"to": "3 In", "distance_Å": 3.33, "stretching_constant_eV_per_Å2": 0.0}], "principal_stiffnesses_against_moving_that_atom_alone_eV_per_Å2": {"H": [0.5, 0.5, 16.7]}}, "PBEsol": {"mean_conductivity_at_300_K_without_free_carriers_W_per_m_K": {"pure": 21.6, "1e17 per cm³": 21.5, "1e18 per cm³": 21.0, "1e19 per cm³": 17.9, "1e20 per cm³": 11.1, "1e21 per cm³": 5.21}, "defects_per_cm3_that_lower_it_by": {"a tenth": 4.7e+18, "half": 1.1e+20}, "with_1e20_defects_per_cm3": {"fall_at_300_K_percent": 49, "added_thermal_resistivity_at_300_K_m_K_per_kW": 44, "conductivity_at_300_K_with_part_of_the_scattering_W_per_m_K": {"the change of the bonds alone, as if the guest had no mass": 11.1}, "other_conductivities_W_per_m_K": {"at 200 K": {"pure": 37.1, "with_defects": 15.6}, "at 400 K": {"pure": 14.6, "with_defects": 8.56}, "at 600 K": {"pure": 8.51, "with_defects": 5.82}, "with boundaries that limit free paths to 20 nm, at 300 K": {"pure": 3.21, "with_defects": 2.55}, "with boundaries that limit free paths to 100 nm, at 300 K": {"pure": 7.06, "with_defects": 4.52}, "with boundaries that limit free paths to 1000 nm, at 300 K": {"pure": 14.2, "with_defects": 7.06}}, "below_which_half_of_the_heat_is_carried_by_relaxation_times_at_300_K": {"frequency_THz": {"pure": 1.0}, "free_path_nm": {"pure": 360}}, "mean_scattering_rates_of_phonons_at_300_K_per_ns": {"0.5 THz": {"by_the_defects": 0.74, "by_their_bonds_alone": 0.73, "in_the_pure_crystal": 3.2}, "1 THz": {"by_the_defects": 90, "by_their_bonds_alone": 86, "in_the_pure_crystal": 7.5}, "1.5 THz": {"by_the_defects": 39, "by_their_bonds_alone": 39, "in_the_pure_crystal": 40}, "2 THz": {"by_the_defects": 34, "by_their_bonds_alone": 34, "in_the_pure_crystal": 110}}}, "lowest_resonance": {"frequency_THz": 1.1}, "the_guest's_neighbours": [{"to": "1 As", "distance_Å": 1.55, "stretching_constant_eV_per_Å2": 13.2}, {"to": "1 In", "distance_Å": 2.12, "stretching_constant_eV_per_Å2": 0.7}, {"to": "3 In", "distance_Å": 3.34, "stretching_constant_eV_per_Å2": 0.0}], "principal_stiffnesses_against_moving_that_atom_alone_eV_per_Å2": {"H": [0.4, 0.4, 14.9]}}}, "agreement": "At 300 K, 1e20 of these defects per cm³ lower the mean conductivity by 47% in r²SCAN, 48% in HSE06 and 49% in PBEsol. So the methods roughly agree on the added resistivity, whose largest value is 1.34 times the smallest. The lowest resonance is at 2.4 THz in r²SCAN, 2.4 THz in HSE06 and 1.1 THz in PBEsol.", "structure": {"host": {"cell_in_Å": {"r²SCAN": {"a": 6.131}, "HSE06": {"a": 6.109}, "PBEsol": {"a": 6.123}}, "sites_in_r²SCAN": [["In", "4a", 0.0, 0.0, 0.0], ["As", "4c", 0.25, 0.25, 0.25]], "starting_structure": "a measured one from the Crystallography Open Database"}, "the_guest's_place_in_r²SCAN_as_fractions_of_the_cell": [0.145, 0.856, 0.855], "nearby_atoms_in_r²SCAN_in_Å_from_the_guest_with_x_along_a_and_y_in_the_plane_of_a_and_b": [["H", 0.0, 0.0, 0.0], ["As", 0.88, -0.89, -0.88], ["In", -1.24, 1.23, 1.24], ["In", 2.27, 0.94, -2.27], ["In", 2.27, -2.28, 0.95], ["In", -0.95, -2.28, -2.27], ["As", 0.68, 2.47, 2.48], ["As", -2.48, 2.47, -0.68], ["As", -2.48, -0.69, 2.48], ["As", 3.72, -0.64, 2.43], ["As", 3.72, 2.42, -0.64], ["As", -2.43, -0.64, -3.72], ["As", 0.64, 2.42, -3.72], ["As", 0.64, -3.73, 2.43], ["As", -2.43, -3.73, -0.64], ["In", 2.18, 3.98, 0.86], ["In", -0.86, 3.98, -2.18], ["In", -3.99, -2.19, 0.86], ["In", -3.99, 0.86, -2.18], ["In", 2.18, 0.86, 3.99], ["In", -0.86, -2.19, 3.99]]}, "notes": {"on all the methods": ["These values are for this defect alone, spread at random, with no clusters or precipitates. The higher concentrations may be far more than the crystal can dissolve.", "A charged defect comes with free carriers or with other defects that balance its charge, and their own scattering is left out, as is any heat that carriers conduct. For a shallow dopant, the free carriers can scatter more than the dopant does.", "The charge's pull on the ions is included only within the supercell. In 16 tests in r²SCAN, carrying it on to 11 Å by Coulomb's law typically raised the added resistivity by about 10% (from −4 to +21%), so it's probably a little low here, unless other charges screen that pull. The rates at the lowest frequencies typically rose by half, and at most nearly threefold, while some others fell. In 56 more tests it moved the lowest resonance by over 10% in about a tenth, and at most by a factor of two.", "Spin–orbit coupling is left out.", "In r²SCAN, the added resistivity at 1e20 per cm³ changes by 2% without the finest mesh of wavevectors, by relaxation times, and by 0.63% if the second neighbours' own force constants come from the strain alone.", "The pure crystal's band gap closes, or nearly so, at Γ in r²SCAN and PBEsol. The supercells' k-points avoid Γ, and have a gap.", "The pure crystal's own force constants and scattering rates were calculated once beforehand, in 125 core-hours, which the runs below leave out.", "VASP prints its BRMIX warning once in a charged cell's first, rough run, since that starts from neutral atoms' density. That one is harmless."], "on r²SCAN": ["The guest is held so loosely that it would move by 0.33 Å (root mean square) along its softest direction at 300 K, against 0.11 Å in the pure crystal. Harmonic force constants describe that poorly, so these values are rough."], "on HSE06": ["The guest is held so loosely that it would move by 0.32 Å (root mean square) along its softest direction at 300 K, against 0.11 Å in the pure crystal. Harmonic force constants describe that poorly, so these values are rough."], "on PBEsol": ["The guest is held so loosely that it would move by 0.37 Å (root mean square) along its softest direction at 300 K, against 0.12 Å in the pure crystal. Harmonic force constants describe that poorly, so these values are rough."]}, "run_times": ["r²SCAN relaxation in VASP, 4 runs (65 to 217 atoms): 302 to 1,702 s each on 32 vCPUs (AMD EPYC, Intel Xeon).", "r²SCAN relaxation in VASP (65 atoms): 55 s on 16 vCPUs (Intel Xeon).", "r²SCAN force constants in VASP (65 atoms): 1,329 s on 16 vCPUs (AMD EPYC).", "the change in the force constants, and the supercell's stability, 4 runs: 1 to 2 s each on 4 vCPUs (AMD EPYC, Intel Xeon).", "r²SCAN force constants in VASP, 5 runs (217 atoms): 1,436 to 2,398 s each on 32 vCPUs (AMD EPYC, Intel Xeon).", "the T-matrix, and the Boltzmann equation in phono3py, 3 runs: 287 to 392 s each on 16 vCPUs (AMD EPYC, Intel Xeon).", "the scattering's phase shifts, for any resonances, 3 runs: 82 to 109 s each on 16 vCPUs (AMD EPYC).", "HSE06 relaxation in VASP (65 atoms): 620 s on 16 vCPUs (AMD EPYC).", "HSE06 force constants in VASP, 2 runs (65 atoms): 1,441 to 1,485 s each on 16 vCPUs (AMD EPYC, Intel Xeon).", "PBEsol relaxation in VASP (65 atoms): 94 s on 16 vCPUs (AMD EPYC).", "PBEsol force constants in VASP (65 atoms): 626 s on 16 vCPUs (AMD EPYC)."]}